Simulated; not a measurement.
{"series": "The step along [1-10] between (110) terraces, on the (2 2 -1) faces of C11b crystals", "what_changes": "the crystal", "about": "These values are gathered from the members' own records, and the series may have further members that aren't given here. A pair of members is compared in the methods that have both. The methods disagree on it if two put it in opposite orders, each by more than any stated margin, and it's otherwise too close to tell if one is within that margin. Signs are counted likewise. A percentage is null where the mean size is within the margin. Agreement between methods doesn't show that they're right.", "quantities": [{"quantity": "the step's energy, in meV/Å, with its lowest ending and the chemical potentials midway", "methods_and_checks": ["Single points in VASP on PBEsol's structures, each stretched to the method's own bulk lattice, at 0 K and with no reconstruction. The slabs are about 18 Å thick, with 0.3 eV of smearing. The method missed our check against 13 measured step energies: r²SCAN+rVV10 was within 20% on Cu, Ag, Pt and Pb, but far off on TiN(111) and Nb(110). Its dipoles were 28% and 76% under two measured ones."], "members": [{"member": "MoSi₂", "r²SCAN+rVV10": 63.5, "PBEsol": 37.4, "RPBE": 40.5, "LDA": 36.5}, {"member": "WSi₂", "note": "Of the first ending: A numerical check moves PBEsol's -92 meV by 27 meV, so the values may be off by about as much. The thinner slab moves PBEsol's dipole of -0.036 debye by 0.012, so the dipoles are only rough. The energy is negative in PBEsol, RPBE and LDA, by which the unreconstructed terrace may be unstable against forming steps.", "r²SCAN+rVV10": 0.4, "PBEsol": -20.3, "RPBE": -19.1, "LDA": -16.7}], "agreement": {"margin": 3.0, "all methods": {"on_each_member's_sign": {"agree": 1, "disagree": 0, "too_close_to_tell": 1}, "on_each_pair's_order": {"agree": 1, "disagree": 0}}, "PBEsol against r²SCAN+rVV10": {"on_each_member's_sign": {"agree": 1, "disagree": 0, "too_close_to_tell": 1}, "on_each_pair's_order": {"agree": 1, "disagree": 0}, "mean_difference": -23.4, "mean_absolute_difference_as_percent_of_the_mean_size": 73.2, "mean_absolute_difference_in_changes_between_members_as_percent_of_their_mean_size": 8.6}, "RPBE against r²SCAN+rVV10": {"on_each_member's_sign": {"agree": 1, "disagree": 0, "too_close_to_tell": 1}, "on_each_pair's_order": {"agree": 1, "disagree": 0}, "mean_difference": -21.2, "mean_absolute_difference_as_percent_of_the_mean_size": 66.5, "mean_absolute_difference_in_changes_between_members_as_percent_of_their_mean_size": 5.5}, "LDA against r²SCAN+rVV10": {"on_each_member's_sign": {"agree": 1, "disagree": 0, "too_close_to_tell": 1}, "on_each_pair's_order": {"agree": 1, "disagree": 0}, "mean_difference": -22.0, "mean_absolute_difference_as_percent_of_the_mean_size": 69.0, "mean_absolute_difference_in_changes_between_members_as_percent_of_their_mean_size": 15.7}}}, {"quantity": "the step's dipole, in debye for each period, with its lowest ending and the chemical potentials midway", "methods_and_checks": ["Single points in VASP on PBEsol's structures, each stretched to the method's own bulk lattice, at 0 K and with no reconstruction. The slabs are about 18 Å thick, with 0.3 eV of smearing. The method missed our check against 13 measured step energies: r²SCAN+rVV10 was within 20% on Cu, Ag, Pt and Pb, but far off on TiN(111) and Nb(110). Its dipoles were 28% and 76% under two measured ones."], "members": [{"member": "MoSi₂", "r²SCAN+rVV10": -0.173, "PBEsol": -0.11, "RPBE": -0.183, "LDA": -0.078}, {"member": "WSi₂", "note": "Of the first ending: A numerical check moves PBEsol's -92 meV by 27 meV, so the values may be off by about as much. The thinner slab moves PBEsol's dipole of -0.036 debye by 0.012, so the dipoles are only rough. The energy is negative in PBEsol, RPBE and LDA, by which the unreconstructed terrace may be unstable against forming steps.", "r²SCAN+rVV10": -0.107, "PBEsol": -0.036, "RPBE": -0.103, "LDA": -0.009}], "agreement": {"margin": 0.02, "all methods": {"on_each_member's_sign": {"agree": 1, "disagree": 0, "too_close_to_tell": 1}, "on_each_pair's_order": {"agree": 1, "disagree": 0}}, "PBEsol against r²SCAN+rVV10": {"on_each_member's_sign": {"agree": 2, "disagree": 0}, "on_each_pair's_order": {"agree": 1, "disagree": 0}, "mean_difference": 0.067, "mean_absolute_difference_as_percent_of_the_mean_size": 47.9, "mean_absolute_difference_in_changes_between_members_as_percent_of_their_mean_size": 12.1}, "RPBE against r²SCAN+rVV10": {"on_each_member's_sign": {"agree": 2, "disagree": 0}, "on_each_pair's_order": {"agree": 1, "disagree": 0}, "mean_difference": -0.003, "mean_absolute_difference_as_percent_of_the_mean_size": 5.0, "mean_absolute_difference_in_changes_between_members_as_percent_of_their_mean_size": 21.2}, "LDA against r²SCAN+rVV10": {"on_each_member's_sign": {"agree": 1, "disagree": 0, "too_close_to_tell": 1}, "on_each_pair's_order": {"agree": 1, "disagree": 0}, "mean_difference": 0.0965, "mean_absolute_difference_as_percent_of_the_mean_size": 68.9, "mean_absolute_difference_in_changes_between_members_as_percent_of_their_mean_size": 4.5}}}]}